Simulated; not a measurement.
{"formula": "Ba2IrSi", "space_group": "P-3m1", "property": "relaxed structure and formation energy", "method": {"name": "r²SCAN", "program": "dft", "known_error": "On alloys and other crystals with few anions or none in our tests, it missed measured formation enthalpies by 0.05 eV per atom and volumes by 1.5% on average. Its competing phases and elements may have used any of our builds. Put on one zero, their energies agreed within 0.13 meV per atom in nine of ten, but about one magnetic run in fifty ended in another state."}, "notes": ["A learned potential took the relaxation's first steps, and DFT finished it. No distortion of lower symmetry was looked for, except any that an order of spins or orbitals brings, so the crystal may be unstable against one.", "The values with spin–orbit coupling rest on a further run, with no atom moved. All the others leave it out.", "The hull is built from a list of measured and predicted phases of these elements, in the same method. Most of those were relaxed by a learned potential and then loosely by DFT, which in a few left the potential's cell as it was.", "In our tests the cohesive energies of 22 transition metals missed by 0.4 eV per atom on average, and a compound carries its elements' errors in proportion.", "The states at the Fermi level are averaged over about 0.1 eV.", "The formation energy is relative to bcc Ba, fcc Ir and diamond Si.", "Our list of phases has no other structure of this formula, so none was compared."], "values": {"formation_energy_eV_per_atom": -0.574, "energy_above_hull_meV_per_atom": 60, "cohesive_energy_eV_per_atom": 4.54, "band_gap_eV": 0.0, "states_at_fermi_level_per_eV_per_atom": 0.43, "unenhanced_sommerfeld_coefficient_mJ_per_K2_per_mol_of_atoms": 1.0, "density_g_per_cm3": 6.65, "volume_Å3_per_atom": 30.91, "magnetic_order": "none", "formation_energy_with_spin_orbit_eV_per_atom": -0.566, "band_gap_with_spin_orbit_eV": 0.0, "states_at_fermi_level_with_spin_orbit_per_eV_per_atom": 0.44, "dimensions_of_bonding": 3, "is_polar": false, "nearest_neighbours_Å": {"Ir–Si": 2.31, "Ba–Ir": 3.37}, "neighbours": {"Ba": "3 Ir at 3.37 Å, 3 Si at 3.45 Å and 6 Ba (3 at 3.82 and 3 at 4.09 Å)", "Ir": "2 Si at 2.31 Å (180° apart) and 6 Ba at 3.37 Å", "Si": "2 Ir at 2.31 Å (180° apart) and 6 Ba at 3.45 Å"}, "lowest_mixture_of_other_formulas": [{"formula": "BaIrSi", "space_group": "Cmce", "share_of_atoms": 0.643, "formation_energy_eV_per_atom": -0.841, "structure_is_from": "Alexandria"}, {"formula": "Ba6Ir", "space_group": "Pnma", "share_of_atoms": 0.25, "formation_energy_eV_per_atom": -0.181, "structure_is_from": "Alexandria"}, {"formula": "Ba2Si", "space_group": "Pnma", "share_of_atoms": 0.107, "formation_energy_eV_per_atom": -0.448, "structure_is_from": "the Materials Project"}], "energy_above_that_mixture_meV_per_atom": 60}, "structure": {"cell": {"a": 5.556, "c": 4.625}, "sites": [["Ba", "2d", "1/3", "2/3", 0.2252], ["Ir", "1a", 0, 0, 0], ["Si", "1b", 0, 0, 0.5]], "relaxed_in": "r²SCAN", "before_relaxation": {"source": "a calculated one from the Alexandria database", "space_group": "P-3m1", "cell": {"a": 5.592, "c": 4.665}, "sites": [["Ba", "2d", "1/3", "2/3", 0.23], ["Ir", "1a", 0, 0, 0], ["Si", "1b", 0, 0, 0.5]]}}, "notes_on_the_results": {"notes": ["No moments survive from a start with parallel spins."]}, "run_times": {"relaxation_and_ground_state": ["The learned potential PET-MAD, first guess at the structure, which DFT may not use (4 atoms): 9 s on 4 vCPUs (AMD EPYC).", "r²SCAN single point, 3 runs (4 atoms): from 9 s (384 k-points, light settings) to 15 s (384 k-points, spin-polarised, light settings) on 4 vCPUs (Intel Xeon), summing to 34 s.", "r²SCAN relaxation (4 atoms, 384 k-points, 5 steps): 18 s on 4 vCPUs (Intel Xeon).", "r²SCAN relaxation (4 atoms, 2,058 k-points, 5 steps): 18 s on 16 vCPUs (Intel Xeon).", "r²SCAN single point with band energies (4 atoms, 432 k-points, bands at 202 k-points): 23 s on 4 vCPUs (Intel Xeon).", "r²SCAN single point with density of states (4 atoms, 1,404 k-points): 29 s on 4 vCPUs (Intel Xeon).", "r²SCAN+SOC single point with density of states (4 atoms, 1,404 k-points): 16 s on 16 vCPUs (Intel Xeon).", "Together these used 17 vCPU-minutes."]}}